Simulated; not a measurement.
{"formula": "Mg3BN3", "space_group": "P6_3/m", "property": "electronic permittivity and Born charges", "method": {"name": "HSE06 perturbation theory, with the ions held, on the structure from r²SCAN", "program": "dft", "known_error": "In our tests of HSE06 on 19 crystals without moments, the electronic permittivity was typically 2% from the measured one, and at worst 35% too low."}, "notes": ["The indices and the reflectance, at normal incidence, hold well below the gap and above the vibrations, and the polarisability is by Clausius and Mossotti's relation. A single permittivity is a mean over directions, and the single index and the reflectance follow from the mean electronic permittivity. The principal indices are listed lowest first, and the birefringence is their spread.", "Tensors have x along a and y in the plane of a and b, and a Born tensor is that of the atom at its site's listed position, with a row for each direction of the field.", "The structure's stability wasn't tested in HSE06.", "The remaining notes are on the crystal's structure and ground state.", "The gap in r²SCAN is typically 20 to 30% too narrow, by our tests."], "values": {"electronic_permittivity": 4.57, "refractive_index": 2.14, "principal_refractive_indices": [1.991, 2.207, 2.207], "birefringence": 0.217, "reflectance_below_the_gap": 0.131, "electronic_polarisability_Å3_per_formula_unit": 9.15, "electronic_permittivity_tensor": [[4.87, 0, 0], [0, 4.87, 0], [0, 0, 3.96]], "born_charges_e": [{"site": "Mg", "mean": 1.95, "tensor": [[1.63, -0.42, 0], [-0.45, 2.08, 0], [0, 0, 2.15]]}, {"site": "B", "mean": 1.56, "tensor": [[2.55, 0.01, 0], [-0.01, 2.55, 0], [0, 0, -0.41]]}, {"site": "N", "mean": -2.48, "tensor": [[-3.31, -0.14, 0], [-0.1, -2.11, 0], [0, 0, -2.02]]}]}, "structure": {"cell": {"a": 6.036, "c": 4.474}, "sites": [["Mg", "6h", 0.3537, 0.0777, 0.25], ["B", "2c", "1/3", "2/3", 0.25], ["N", "6h", 0.0981, 0.6915, 0.25]], "relaxed_in": "r²SCAN", "starting_structure": "a calculated one from the Alexandria database"}, "ground_state": {"method": "r²SCAN", "program": "dft", "energy_above_hull_meV_per_atom": 40, "magnetic_order": "none"}, "notes_on_the_results": {"notes": ["The remaining notes are on the crystal's structure and ground state.", "Another structure of this formula, a measured one (COD 1511235) in space group P6_3/mmc, lies 24 meV per atom below the crystal."]}, "run_times": {"this_property": ["HSE06 single point (14 atoms, 36 k-points): 11 s on 16 vCPUs (Intel Xeon).", "HSE06 DFPT permittivity and Born charges with their ground state (14 atoms, 36 k-points, further k-points of its own for the field's response): 35 s on 16 vCPUs (Intel Xeon).", "Together these used 12 vCPU-minutes."]}}